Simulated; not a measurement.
{"formula": "HfRu2Zn", "space_group": "P4/mmm", "property": "electric field gradients and quadrupole couplings", "method": {"name": "r²SCAN", "program": "dft", "known_error": "In our tests on 74 crystals, 83 quadrupole couplings of various elements lay typically 10% from the measured ones, and within 25% four times in five, though small ones can be far off."}, "notes": ["The gradients are for atoms at rest. Vzz is the tensor's principal value of largest size. A coupling is the size of eQVzz/h, for the isotope's tabulated quadrupole moment Q (Stone, IAEA, INDC(NDS)-0833, 2021).", "Spin–orbit coupling is left out, which can move the gradients at and beside Hf. In our tests it moved some heavy elements' by next to nothing, and Bi's in Bi₂Se₃ by over half."], "caution": "Some of these results are doubtful; see the notes after them.", "structure": {"cell": {"a": 3.188, "c": 5.953}, "sites": [["Hf", "1a", 0, 0, 0], ["Ru", "2h", 0.5, 0.5, 0.2675], ["Zn", "1b", 0, 0, 0.5]], "relaxed_in": "r²SCAN", "starting_structure": "a calculated one from the Alexandria database"}, "values": {"sites": {"Hf": {"Vzz_1e21_V_per_m2": -0.54, "asymmetry": 0.0, "isotope": "177Hf", "quadrupole_coupling_size_MHz": 44.0, "highest_NQR_line_MHz": 9.43}, "Ru": {"Vzz_1e21_V_per_m2": -0.26, "asymmetry": 0.0, "isotope": "101Ru", "quadrupole_coupling_size_MHz": 2.91, "highest_NQR_line_MHz": 0.872}, "Zn": {"Vzz_1e21_V_per_m2": 0.02}}}, "ground_state": {"method": "r²SCAN", "program": "dft", "energy_above_hull_meV_per_atom": 88, "magnetic_order": "none"}, "notes_on_the_results": {"notes": ["At Zn, a coarser mesh of k-points changes the gradient by 61%.", "At Hf and Ru, a coarser mesh of k-points may change the gradient by up to a quarter, or by 0.04 × 10²¹ V/m² where it is small.", "At Zn the asymmetry comes out as 0.00, with Vzz along c, and 67Zn's coupling and highest NQR line as 0.066 and 0.02 MHz. Only Vzz is given as a value, and it shows only that the gradient is near zero, since in a metal so small a one may be mostly the k-mesh's noise."]}, "run_times": {"this_property": ["r²SCAN single point with electric field gradients (4 atoms, 16,250 k-points): 19 s on 16 vCPUs (AMD EPYC).", "r²SCAN single point with electric field gradients (4 atoms, 6,498 k-points): 27 s on 4 vCPUs (AMD EPYC).", "Together these used 6.9 vCPU-minutes."]}}